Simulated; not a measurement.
{"formula": "Li4Pd2TlGe", "space_group": "P-4m2", "property": "orbital make-up of the electronic states", "method": {"name": "r²SCAN, with Löwdin's projections of the states", "program": "our DFT code", "known_error": "In our tests on 61 crystals, our DFT code and VASP agreed within 0.05 eV on a centre and 1 point on a share nine times in ten, but another choice of orbitals often changes a share by 10 to 60% of itself, and typically moves a centre by 0.1 eV, or by 0.3 for an early metal's d and 0.7 for a metal's p."}, "notes": ["Our DFT code projects the states on free atoms' orbitals, made orthogonal by Löwdin's method, and our own script averages over energy, so counts and shares are approximate.", "A shell's centre is the mean energy of the middle 80% of its filled states, over all its element's atoms, and its marks are the means around their 10% and 90% points. Its count includes its share of the bonds, so a formally empty shell has one too.", "Energies are from the Fermi level, and states are counted down to −12 eV, or −17 for Tl 6s, Tl 6p, Ge 4s and Ge 4p. A shell may have gaps between its marks, so its centre is a mean and needn't be a level. Weight in a distant band can pull a mark far out, and the centre too.", "Densities of states are of both spins, and are converged to about 5%, except beside narrow peaks and in dips. Those at the Fermi level are averaged over about 0.1 eV, so beside a steep edge they take in its tail.", "The rest of the states lies in shells that aren't named, such as most elements' outer s, or in no orbital, as between the atoms. Most metals' empty p shells aren't projected on, so their neighbours' counts and shares take in part of that weight.", "These states are calculated without spin–orbit coupling, which would split Tl 6p."], "structure": {"cell": {"a": 4.331, "c": 6.437}, "sites": [["Li", "1a", 0, 0, 0], ["Li", "1c", 0.5, 0.5, 0.5], ["Li", "2g", 0, 0.5, 0.2712], ["Pd", "2g", 0, 0.5, 0.7163], ["Tl", "1b", 0.5, 0.5, 0], ["Ge", "1d", 0, 0, 0.5]], "relaxed_in": "r²SCAN", "starting_structure": "a calculated one from the Open Quantum Materials Database"}, "values": {"filled_shells": {"Pd 4d": {"electrons_per_atom": 9.4, "centre_eV": -3.1, "lower_mark_eV": -4.2, "upper_mark_eV": -2.0}, "Tl 6s": {"electrons_per_atom": 1.5, "centre_eV": -7.07, "lower_mark_eV": -7.9, "upper_mark_eV": -2.4}, "Tl 6p": {"electrons_per_atom": 2.6, "centre_eV": -2.09, "lower_mark_eV": -4.1, "upper_mark_eV": -0.3}, "Ge 4s": {"electrons_per_atom": 1.5, "centre_eV": -8.88, "lower_mark_eV": -9.6, "upper_mark_eV": -3.7}, "Ge 4p": {"electrons_per_atom": 3.3, "centre_eV": -2.89, "lower_mark_eV": -4.4, "upper_mark_eV": -0.4}}, "states_at_the_fermi_level_per_eV_per_atom": 0.34, "mean_states_per_eV_per_atom_in_ranges_from_the_fermi_level": {"−1.5 to 0 eV": 0.34, "−0.3 to 0 eV": 0.36, "0 to 0.3 eV": 0.33, "0 to 1.5 eV": 0.27}, "shares_at_the_fermi_level_percent": {"Tl 6p": 32, "Ge 4p": 27, "Pd 4d": 20, "Tl 6s": 2, "Ge 4s": 2, "the rest": 17}, "states_at_the_fermi_level_per_eV_per_atom_of_its_element": {"Pd 4d": 0.28, "Tl 6s": 0.055, "Tl 6p": 0.87, "Ge 4s": 0.054, "Ge 4p": 0.74}}, "ground_state": {"method": "r²SCAN", "program": "our DFT code", "energy_above_hull_meV_per_atom": 0, "magnetic_order": "none"}, "notes_on_the_results": {"notes": ["Within 1.5 eV of the Fermi level the density of states, per eV and atom and averaged over about 0.1 eV, is highest (0.40) at −0.50 eV. Within 1.5 eV of the Fermi level it is lowest (0.18) at the upper end of that range."]}, "run_times": {"this_property": ["Our DFT code, r²SCAN single point with density of states (8 atoms, 384 k-points, 2,250-point k-mesh for the density of states): 24 s on 4 vCPUs (AMD EPYC)."]}}